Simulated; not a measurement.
{"formula": "HoPtSb", "space_group": "F-43m", "property": "lattice thermal conductivity", "of": {"temperature_K": 300}, "method": {"name": "the phonons' Boltzmann equation with three-phonon, four-phonon and isotope scattering, and wave-like tunnelling between branches, on forces from r²SCAN", "program": "Our DFT code, phono3py 4.13 and FourPhonon 1.3, with our own scripts for the force constants", "known_error": "In our test of r²SCAN near 300 K on 44 crystals that are bonded in three dimensions, it lay typically 13% above single crystals' measured values and 50% above polycrystals', and one in ten was off by a factor of 2."}, "notes": ["The crystal is taken as perfectly ordered, and any mixing of its elements on one kind of site, as in a solid solution, would usually lower the conductivity, and greatly if their masses differ widely.", "The conductivity is a mean over directions, for the perfect lattice as it is at 0 K, whether or not that survives to this temperature.", "The force constants were fitted to the forces in 78 randomly displaced supercells, with Born charges found by perturbation theory in our DFT code with r²SCAN.", "The strongest bonds set the cubic forces' share, which says little of a loosely held atom.", "The carriers' medians are weighted by the heat that each mode carries, and that of the free path needn't be the product of the other two. These medians follow whichever modes still carry the heat, so more scattering can raise them.", "Branches are counted from the lowest at each wavevector.", "The phonons' mesh has 4,913 wavevectors, and a listed mode's share of the heat is that of all its equivalent wavevectors together. The modes nearest Γ also stand for the longer waves that the mesh misses, so their shares, and those of the lowest frequencies, depend on the mesh.", "Tunnelling between branches is in the conductivity, and is left out of the shares of the heat and of the medians.", "The grains' walls are taken to scatter every phonon.", "The 4f levels of Ho, which scatter phonons and hold heat in a real crystal, are left out.", "Wavevectors q are in the reciprocal axes of the conventional cell.", "Our tests of these vibrations against measurement had no crystal with a partly filled 4f shell in the core.", "The values leave out spin–orbit coupling.", "The remaining notes are on the crystal's structure and ground state.", "Ho is calculated as trivalent, with its 4f electrons held in the core, so their moment and levels are left out. Its PAW file is pslibrary's, regenerated with an added f projector that was set by agreement with VASP.", "The ground state's band edges weren't searched for again with spin–orbit coupling, so its gap with that may be too wide. The ground state's two gaps alone don't show whether spin–orbit coupling has inverted the bands.", "With spin–orbit coupling a gap in r²SCAN is usually too narrow, unless the bands are inverted, so it needn't be nearer the real one than the gap without.", "The ground state's values with spin–orbit coupling are our DFT code's without it, plus the changes that VASP finds in r²SCAN, since our DFT code can't add it with our PAW files that hold 4f electrons in the core."], "caution": "The crystal's structure or ground state is in some doubt; see the notes after the results.", "structure": {"cell": {"a": 6.548}, "sites": [["Ho", "4a", 0, 0, 0], ["Pt", "4c", 0.25, 0.25, 0.25], ["Sb", "4b", 0.5, 0.5, 0.5]], "relaxed_in": "r²SCAN", "starting_structure": "a calculated one from the Materials Project"}, "values": {"conductivity_W_per_m_K": 6.2, "isotopically_pure_conductivity_W_per_m_K": 6.3, "conductivity_in_100_nm_grains_W_per_m_K": 4.2, "frequency_below_which_heat_is_carried_in_100_nm_grains_cm-1": {"50%": 71, "90%": 136}, "percent_of_heat_by_the_lowest_three_branches_in_100_nm_grains": 60, "lattice_thermal_diffusivity_mm2_per_s": 3.6, "isochoric_heat_capacity_MJ_per_m3_K": 1.72, "heat_carriers": {"median_free_path_nm": 26, "median_speed_km_per_s": 1.8, "median_lifetime_ps": 14, "percent_of_heat_capacity_that_carries_half_the_heat": 2.8}, "frequency_below_which_heat_is_carried_cm-1": {"50%": 55, "90%": 130}, "percent_of_heat_by_frequency_cm-1": {"0 to 20": 11, "20 to 40": 25, "40 to 60": 19, "60 to 80": 13, "80 to 100": 4, "100 to 120": 11, "120 to 140": 11, "140 to 160": 5, "over 160": 1}, "percent_of_heat_by_branch": {"1": 24, "2": 19, "3": 29, "4": 7, "5": 7, "6": 8, "7 to 9": 6}, "modes_that_carry_the_most_heat": [{"branch": 3, "at": "q = (2/17, 0, 0)", "equivalent_wavevectors": 6, "frequency_cm-1": 24, "speed_km_per_s": 3.9, "lifetime_ps": 130, "percent_of_heat": 4.0}, {"branch": 3, "at": "q = (1/17, 1/17, 1/17)", "equivalent_wavevectors": 8, "frequency_cm-1": 21, "speed_km_per_s": 4.0, "lifetime_ps": 82, "percent_of_heat": 3.7}, {"branch": 3, "at": "q = (3/17, 1/17, 1/17)", "equivalent_wavevectors": 24, "frequency_cm-1": 39, "speed_km_per_s": 3.7, "lifetime_ps": 37, "percent_of_heat": 3.1}, {"branch": 1, "at": "q = (1/17, 1/17, 1/17)", "equivalent_wavevectors": 8, "frequency_cm-1": 11, "speed_km_per_s": 2.1, "lifetime_ps": 220, "percent_of_heat": 2.7}, {"branch": 2, "at": "q = (1/17, 1/17, 1/17)", "equivalent_wavevectors": 8, "frequency_cm-1": 11, "speed_km_per_s": 2.1, "lifetime_ps": 220, "percent_of_heat": 2.7}, {"branch": 1, "at": "q = (2/17, 2/17, 0)", "equivalent_wavevectors": 12, "frequency_cm-1": 18, "speed_km_per_s": 2.1, "lifetime_ps": 140, "percent_of_heat": 1.9}, {"branch": 3, "at": "q = (2/17, 2/17, 0)", "equivalent_wavevectors": 12, "frequency_cm-1": 34, "speed_km_per_s": 3.8, "lifetime_ps": 38, "percent_of_heat": 1.8}, {"branch": 2, "at": "q = (2/17, 0, 0)", "equivalent_wavevectors": 6, "frequency_cm-1": 13, "speed_km_per_s": 2.1, "lifetime_ps": 170, "percent_of_heat": 1.6}], "heat_capacity_weighted_anharmonic_linewidth_percent_of_frequency": 0.83, "cubic_forces_at_classical_thermal_displacements_percent_of_harmonic": 16, "four_phonon_percent_of_heat_carrying_phonons_scattering": 8, "tunnelling_percent_of_conductivity": 1}, "ground_state": {"method": "r²SCAN", "program": "our DFT code", "energy_above_hull_meV_per_atom": 0, "magnetic_order_without_4f_moments": "none"}, "notes_on_the_results": {"notes": ["The conductivity would be 9% higher without four-phonon scattering, and 1% higher in the relaxation-time approximation.", "Our own correction for the longest sound waves, which phono3py's mesh samples poorly, gives 8% of the conductivity.", "By the fitted force constants, the lowest optical mode at Γ is 128 cm⁻¹, with 57% of its kinetic energy on Pt, 33% on Sb and 11% on Ho; and the lowest mode of the waves that double the cell, at L, is 64 cm⁻¹, moving the atoms mostly across the wavevector, with 67% of its kinetic energy on Pt and 26% on Ho. A mode can be low because its atoms are heavy, so these shares needn't show which atom is held most loosely.", "A separate calculation of its harmonic spectrum, by frozen waves, found no imaginary mode at its own wavevectors.", "The remaining notes are on the crystal's structure and ground state.", "Without spin–orbit coupling, a narrow gap in r²SCAN of a compound of Sb, Te, Hg or Tl can be too wide as well as too narrow."]}, "run_times": {"this_property": ["Drawing of randomly displaced supercells: 1 s on 4 vCPUs (Intel Xeon).", "Our DFT code, r²SCAN single point, 76 runs: from 15 s (18 atoms, 48 k-points) to 76 s (30 atoms, 80 k-points) on 16 vCPUs (AMD EPYC), summing to 36 min.", "Our DFT code, r²SCAN single point, 6 runs (18 atoms, 36 k-points): 29 to 35 s each on 4 vCPUs (AMD EPYC), summing to 3.1 min.", "Our DFT code, r²SCAN DFPT permittivity and Born charges with their ground state (3 atoms, 8×8×8 k-mesh, 10×10×10 non-uniform k-mesh for the field's response in a reduced basis): 83 s on 4 vCPUs (AMD EPYC).", "phono3py and FourPhonon, phonon Boltzmann transport with three-phonon scattering and randomly sampled four-phonon processes, after a fit of force constants to given forces (3 atoms, 4,913 three-phonon q-points): 85 s on 16 vCPUs (AMD EPYC).", "Together these used 10 vCPU-hours."]}}